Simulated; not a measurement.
{"material": "amorphous Tb₂O₃ on monolayer WS₂", "family": "amorphous insulators on monolayer channels", "design": {"channel": "WS2", "host": "Tb", "guest": null, "share": 0.3, "nitrogen": 0}, "what": "one periodic stack of partly crystallised Tb₂O₃ and monolayer WS₂, with two interfaces", "formula": "Tb42W12H8O67S24", "method": "A stack is periodic, with one perfect trigonal prismatic sheet of 12 formula units between the two faces of a film of the insulator. The film was melted and quenched alone by the learned potential PET-MAD, with every mass set to 25 u, and four hydrogens on each face, which extra anions balance (two H₂O in an oxide). Restraints kept it within 21 Å, the anions apart, and each hydrogen on an anion near its face. That potential, with D3's dispersion, laid the sheet on the film and set the stack's height. Then r²SCAN+rVV10 relaxed its atoms for up to about eight steps at Γ, and r²SCAN at one other k-point lined up the sheet and the film's middle by the potentials at their atoms. The insulator's edges are medians over 6 cells of the glass alone, which PET-MAD quenched and r²SCAN relaxed. They are from PBE0 with 1/ε∞ of exact exchange, in one snapshot of PET-MAD's zero-point and 300 K vibrations. The sheet is cut from the 2H crystal, as r²SCAN+rVV10 relaxes that. Its edges are the free sheet's in HSE06, each moved as spin–orbit coupling moves r²SCAN's. The code is our DFT code, but for the crystal, the spin–orbit shifts and the glass's ε∞, which are VASP's.", "check_against_measurements": {"summary": "This method failed its check, against 20 barriers for holes by photoemission on MoS₂ and WS₂ of one or more layers. A change of insulator was 1.31 eV off (root mean square), where 0.5 was allowed and predicting no change gives 1.28. The values were 1.0 eV off, and the worst, one each of TiO₂ and ZnO, 2.5 eV. Three changes of channel on silica were 0.95 eV off, against 0.57. Six conduction edges by internal photoemission were from 0.4 eV too low to 1.4 eV too high. These figures are from before hydrogen was tethered to the anions in the melt. The channel's gap, which the barrier for electrons subtracts, is unchecked, as are the density, the permittivity and the bonds.", "properties": {}}, "known_limit": "Where our DFT code holds a lanthanide's 4f shell in the core, it uses pslibrary's PAW files with an added f projector. That projector was set by agreement with VASP, so a repeat in VASP isn't wholly independent.", "caveats": ["The barriers rest on the dipoles of the film's faces, which the potential and the assumed amount of hydrogen set, and the standard errors leave that out. The potential feels no long-range field, and nothing keeps a film unpolarised. So a stack's barriers are for the film's middle, between faces whose own can differ by 2 eV. An insulator that is grown on a sheet may meet it quite differently, and its screening of the sheet's gap isn't included.", "A stack has a gap if r²SCAN gives it over 0.3 eV at its one k-point. The others are averaged in, and the mean is unsound if they are the majority.", "The learned potential treated Tb as Y. DFT has Tb with its 4f shell in the core, so the edges leave out any 4f levels.", "By our own rule, a cell is partly crystallised if its cations' strongest Bragg peak is over half a perfect crystal's. Glassy ones have 0.15 to 0.4 of it, and some lie between.", "The hybrid's gaps of these glasses can miss those of real films by about 2 eV either way. Silica's is 9.9 eV against a measured 8.9 (Afanas'ev and Stesmans, 2000).", "The quick quench leaves defects in some films, such as molecules of water, or silicon with under four anions."], "this_stack": {"electron_barrier_ev": 2.722, "hole_barrier_ev": 0.345, "r2scan_gap_at_one_k_point_ev": 1.685}, "mean_of_all_stacks": {"electron_barrier_ev": 2.764, "hole_barrier_ev": 0.304, "percent_with_a_gap": 100.0}, "partly_crystallised": true, "strongest_bragg_peak_of_the_cations": 0.561, "closest_pair_across_without_hydrogen": {"atoms": "S–O", "angstrom": 2.81}, "hydrogens_on_no_anion": 0, "oxygens_with_two_or_more_hydrogens": 0, "quench_ps": 14.4, "structure_from_learned_potential": {"lattice_angstrom": [[10.97, 0.0, 0.0], [-5.485, 9.5, 0.0], [0.0, 0.0, 23.573]], "sites_fractional": [["W", 0.1766, 0.679, 0.0594], ["S", 0.8423, 0.3465, 0.9946], ["S", 0.8436, 0.3475, 0.1271], ["W", 0.3431, 0.0127, 0.06], ["S", 0.008, 0.6759, 0.9951], ["S", 0.0099, 0.6795, 0.1262], ["W", 0.1771, 0.1803, 0.0596], ["S", 0.8429, 0.8492, 0.9944], ["S", 0.8436, 0.8466, 0.1257], ["W", 0.3422, 0.5128, 0.0581], ["S", 0.0096, 0.1796, 0.9943], ["S", 0.0111, 0.1812, 0.1265], ["W", 0.5095, 0.8482, 0.0586], ["S", 0.175, 0.5119, 0.9924], ["S", 0.1776, 0.514, 0.1256], ["W", 0.5093, 0.3479, 0.059], ["S", 0.1779, 0.0138, 0.994], ["S", 0.177, 0.0133, 0.1264], ["W", 0.6764, 0.6807, 0.0586], ["S", 0.3423, 0.3459, 0.9922], ["S", 0.3433, 0.3476, 0.1248], ["W", 0.8427, 0.0145, 0.0607], ["S", 0.51, 0.6808, 0.992], ["S", 0.5099, 0.6821, 0.1232], ["W", 0.6766, 0.1802, 0.0608], ["S", 0.3424, 0.847, 0.9925], ["S", 0.3424, 0.8456, 0.1253], ["W", 0.8417, 0.5126, 0.0607], ["S", 0.5106, 0.18, 0.9937], ["S", 0.509, 0.182, 0.1257], ["W", 0.0104, 0.8463, 0.0602], ["S", 0.6773, 0.5135, 0.9932], ["S", 0.6743, 0.5158, 0.125], ["W", 0.0101, 0.3471, 0.0601], ["S", 0.678, 0.0156, 0.9938], ["S", 0.6746, 0.0125, 0.1268], ["O", 0.707, 0.9741, 0.5235], ["Tb", 0.2388, 0.884, 0.2866], ["O", 0.4971, 0.758, 0.4579], ["O", 0.5785, 0.9386, 0.3703], ["O", 0.9413, 0.9795, 0.4656], ["Tb", 0.8896, 0.9743, 0.5662], ["Tb", 0.3181, 0.8963, 0.7319], ["O", 0.491, 0.0215, 0.4663], ["O", 0.0201, 0.7307, 0.2614], ["Tb", 0.3051, 0.5714, 0.6815], ["Tb", 0.8101, 0.2187, 0.5115], ["O", 0.2185, 0.7253, 0.6698], ["O", 0.5253, 0.4503, 0.7694], ["O", 0.8134, 0.1594, 0.4227], ["Tb", 0.6882, 0.4945, 0.4073], ["O", 0.3834, 0.5302, 0.2343], ["O", 0.995, 0.6193, 0.595], ["O", 0.7464, 0.0533, 0.6502], ["O", 0.1947, 0.2825, 0.7161], ["Tb", 0.9939, 0.541, 0.6803], ["O", 0.3504, 0.7621, 0.3053], ["O", 0.1368, 0.1598, 0.8575], ["Tb", 0.5648, 0.5154, 0.276], ["O", 0.0983, 0.4324, 0.6357], ["O", 0.354, 0.5241, 0.8402], ["O", 0.8853, 0.1235, 0.7633], ["O", 0.8738, 0.2028, 0.8745], ["O", 0.8676, 0.4367, 0.367], ["Tb", 0.295, 0.2111, 0.6543], ["O", 0.0179, 0.5344, 0.8508], ["Tb", 0.2675, 0.5415, 0.3089], ["O", 0.2013, 0.8141, 0.8105], ["Tb", 0.903, 0.0261, 0.8427], ["O", 0.4452, 0.9892, 0.2346], ["Tb", 0.2325, 0.6269, 0.8219], ["O", 0.4201, 0.7414, 0.7511], ["O", 0.1156, 0.4883, 0.7515], ["Tb", 0.8087, 0.5213, 0.5404], ["O", 0.4394, 0.5188, 0.3463], ["O", 0.5516, 0.324, 0.347], ["O", 0.6852, 0.5856, 0.5929], ["O", 0.2294, 0.588, 0.3968], ["Tb", 0.6272, 0.1653, 0.6454], ["O", 0.3375, 0.2603, 0.5624], ["O", 0.3999, 0.0464, 0.3457], ["O", 0.8871, 0.6492, 0.4602], ["O", 0.3535, 0.145, 0.7963], ["O", 0.7044, 0.7567, 0.7171], ["Tb", 0.4604, 0.5037, 0.5621], ["Tb", 0.153, 0.5376, 0.5531], ["Tb", 0.662, 0.9376, 0.7347], ["O", 0.0363, 0.4004, 0.2763], ["Tb", 0.6378, 0.5406, 0.6834], ["O", 0.6591, 0.3147, 0.4614], ["Tb", 0.5622, 0.2636, 0.7662], ["Tb", 0.1455, 0.214, 0.4849], ["O", 0.9995, 0.9076, 0.7946], ["O", 0.7692, 0.6315, 0.3274], ["Tb", 0.9747, 0.2162, 0.6766], ["O", 0.5412, 0.056, 0.7325], ["Tb", 0.5699, 0.6554, 0.8086], ["O", 0.1447, 0.7964, 0.3897], ["O", 0.425, 0.4701, 0.6535], ["Tb", 0.9085, 0.8463, 0.2939], ["Tb", 0.4755, 0.8621, 0.5368], ["O", 0.9856, 0.1948, 0.5482], ["O", 0.1996, 0.9702, 0.6788], ["O", 0.1496, 0.2724, 0.3881], ["O", 0.6874, 0.4227, 0.2367], ["O", 0.4303, 0.0163, 0.5875], ["O", 0.5227, 0.2846, 0.6774], ["Tb", 0.3898, 0.5417, 0.4327], ["O", 0.9642, 0.4437, 0.5002], ["O", 0.9994, 0.0428, 0.6487], ["O", 0.7124, 0.1645, 0.2982], ["O", 0.5501, 0.5035, 0.4736], ["Tb", 0.1885, 0.9962, 0.852], ["Tb", 0.0303, 0.5733, 0.4233], ["Tb", 0.2883, 0.3176, 0.7995], ["Tb", 0.069, 0.8799, 0.4619], ["O", 0.2659, 0.113, 0.4515], ["O", 0.6998, 0.2928, 0.5698], ["O", 0.8428, 0.9807, 0.3391], ["Tb", 0.1872, 0.847, 0.5965], ["O", 0.2326, 0.7603, 0.5124], ["O", 0.6846, 0.8802, 0.8236], ["O", 0.0591, 0.9135, 0.553], ["Tb", 0.8805, 0.5138, 0.2816], ["Tb", 0.7263, 0.9252, 0.4297], ["O", 0.3871, 0.6611, 0.5889], ["O", 0.9913, 0.829, 0.8936], ["O", 0.3775, 0.2729, 0.2626], ["Tb", 0.9125, 0.3374, 0.7988], ["Tb", 0.9334, 0.2041, 0.3462], ["Tb", 0.4625, 0.179, 0.5134], ["Tb", 0.9609, 0.8744, 0.7078], ["Tb", 0.6184, 0.1661, 0.3885], ["O", 0.8923, 0.6448, 0.7262], ["Tb", 0.9302, 0.6646, 0.8228], ["Tb", 0.3631, 0.8369, 0.4055], ["O", 0.7242, 0.6275, 0.8613], ["O", 0.7417, 0.3845, 0.8249], ["O", 0.1312, 0.0093, 0.3071], ["Tb", 0.5461, 0.2044, 0.2616], ["Tb", 0.2952, 0.1821, 0.3564], ["O", 0.6836, 0.7783, 0.2489], ["O", 0.259, 0.4402, 0.5065], ["O", 0.8167, 0.3278, 0.7094], ["Tb", 0.5802, 0.9234, 0.2816], ["H", 0.3115, 0.258, 0.2329], ["H", 0.0355, 0.3693, 0.2379], ["H", 0.6777, 0.773, 0.2081], ["H", 0.3861, 0.571, 0.198], ["H", 0.9925, 0.7972, 0.9314], ["H", 0.7587, 0.6913, 0.8931], ["H", 0.8995, 0.251, 0.9102], ["H", 0.7297, 0.3906, 0.865]]}, "structure_after_r2scan": {"lattice_angstrom": [[10.97, 0.0, 0.0], [-5.485, 9.5, 0.0], [0.0, 0.0, 23.573]], "sites_fractional": [["W", 0.1589, 0.6803, 0.0588], ["S", 0.8239, 0.3472, 0.9938], ["S", 0.827, 0.3487, 0.1271], ["W", 0.3259, 0.013, 0.0605], ["S", 0.9901, 0.6771, 0.9937], ["S", 0.9926, 0.6801, 0.1261], ["W", 0.1601, 0.1812, 0.06], ["S", 0.8243, 0.8496, 0.9941], ["S", 0.8269, 0.8478, 0.1258], ["W", 0.3249, 0.5136, 0.0587], ["S", 0.9934, 0.1798, 0.994], ["S", 0.9933, 0.1819, 0.1269], ["W", 0.4916, 0.849, 0.0591], ["S", 0.1582, 0.513, 0.9921], ["S", 0.1594, 0.5147, 0.1257], ["W", 0.492, 0.3486, 0.06], ["S", 0.1618, 0.0154, 0.9938], ["S", 0.159, 0.0133, 0.1269], ["W", 0.6583, 0.681, 0.0589], ["S", 0.3255, 0.3469, 0.9924], ["S", 0.3251, 0.3484, 0.126], ["W", 0.8251, 0.0156, 0.0605], ["S", 0.4918, 0.6816, 0.9921], ["S", 0.4914, 0.6823, 0.1245], ["W", 0.6593, 0.1809, 0.0609], ["S", 0.325, 0.8482, 0.992], ["S", 0.324, 0.8453, 0.1263], ["W", 0.8236, 0.5135, 0.0604], ["S", 0.4928, 0.1809, 0.994], ["S", 0.4916, 0.1813, 0.1269], ["W", 0.9928, 0.8469, 0.0596], ["S", 0.6577, 0.5133, 0.993], ["S", 0.6577, 0.5167, 0.1265], ["W", 0.9921, 0.3474, 0.0596], ["S", 0.6597, 0.0163, 0.9933], ["S", 0.6573, 0.0128, 0.1274], ["O", 0.7181, 0.9805, 0.523], ["Tb", 0.2357, 0.863, 0.291], ["O", 0.5131, 0.7601, 0.4615], ["O", 0.5779, 0.9343, 0.3725], ["O", 0.9515, 0.9832, 0.4625], ["Tb", 0.9066, 0.9887, 0.5652], ["Tb", 0.322, 0.8978, 0.7329], ["O", 0.4964, 0.0234, 0.4673], ["O", 0.0193, 0.7212, 0.2572], ["Tb", 0.3097, 0.5693, 0.6836], ["Tb", 0.8084, 0.2206, 0.5084], ["O", 0.2249, 0.7267, 0.6707], ["O", 0.5302, 0.4488, 0.773], ["O", 0.8237, 0.1583, 0.4197], ["Tb", 0.6907, 0.4887, 0.4056], ["O", 0.376, 0.5153, 0.2373], ["O", 0.0046, 0.6189, 0.593], ["O", 0.7561, 0.0538, 0.652], ["O", 0.2047, 0.2981, 0.7181], ["Tb", 0.0, 0.5441, 0.6793], ["O", 0.3506, 0.7403, 0.3101], ["O", 0.1498, 0.1683, 0.8626], ["Tb", 0.5634, 0.5005, 0.2753], ["O", 0.1051, 0.434, 0.6359], ["O", 0.3625, 0.5286, 0.8434], ["O", 0.8924, 0.1269, 0.7661], ["O", 0.8843, 0.2095, 0.8776], ["O", 0.8785, 0.4193, 0.3613], ["Tb", 0.3019, 0.2116, 0.6585], ["O", 0.0267, 0.5406, 0.8546], ["Tb", 0.2595, 0.5107, 0.3179], ["O", 0.2038, 0.8164, 0.813], ["Tb", 0.914, 0.0311, 0.8448], ["O", 0.4402, 0.9648, 0.2336], ["Tb", 0.2417, 0.6316, 0.8233], ["O", 0.4256, 0.7441, 0.7538], ["O", 0.1192, 0.4925, 0.7536], ["Tb", 0.8153, 0.529, 0.5388], ["O", 0.4459, 0.4966, 0.3519], ["O", 0.5603, 0.3184, 0.3418], ["O", 0.6971, 0.591, 0.5963], ["O", 0.2383, 0.5795, 0.4049], ["Tb", 0.635, 0.1681, 0.6453], ["O", 0.3639, 0.2658, 0.5709], ["O", 0.4028, 0.0441, 0.342], ["O", 0.893, 0.6493, 0.4552], ["O", 0.3531, 0.1436, 0.7928], ["O", 0.7118, 0.7588, 0.7222], ["Tb", 0.4689, 0.5008, 0.5666], ["Tb", 0.1605, 0.5322, 0.5513], ["Tb", 0.6695, 0.941, 0.7376], ["O", 0.0371, 0.3994, 0.27], ["Tb", 0.6505, 0.5434, 0.6867], ["O", 0.6715, 0.3133, 0.4581], ["Tb", 0.5689, 0.2627, 0.7677], ["Tb", 0.1268, 0.2186, 0.4676], ["O", 0.0173, 0.9228, 0.7927], ["O", 0.7735, 0.6175, 0.3238], ["Tb", 0.9837, 0.2236, 0.68], ["O", 0.5466, 0.0565, 0.7332], ["Tb", 0.5788, 0.6571, 0.8108], ["O", 0.1517, 0.7902, 0.387], ["O", 0.438, 0.4753, 0.6582], ["Tb", 0.9073, 0.8361, 0.2932], ["Tb", 0.4871, 0.8648, 0.5405], ["O", 0.9928, 0.2048, 0.5414], ["O", 0.2041, 0.9692, 0.6782], ["O", 0.144, 0.2792, 0.3726], ["O", 0.6828, 0.4071, 0.2309], ["O", 0.4408, 0.0188, 0.5889], ["O", 0.5361, 0.2895, 0.6803], ["Tb", 0.4125, 0.5454, 0.4382], ["O", 0.9687, 0.4453, 0.4986], ["O", 0.0223, 0.0605, 0.6476], ["O", 0.7074, 0.1498, 0.2946], ["O", 0.5678, 0.4966, 0.479], ["Tb", 0.1982, 0.0024, 0.853], ["Tb", 0.0313, 0.5654, 0.4202], ["Tb", 0.2964, 0.3237, 0.8012], ["Tb", 0.0787, 0.8822, 0.4604], ["O", 0.2653, 0.1261, 0.4484], ["O", 0.6988, 0.2973, 0.5679], ["O", 0.8297, 0.9688, 0.3335], ["Tb", 0.1952, 0.8462, 0.5959], ["O", 0.2468, 0.7638, 0.5111], ["O", 0.6929, 0.8834, 0.8283], ["O", 0.0554, 0.9007, 0.5518], ["Tb", 0.8788, 0.502, 0.277], ["Tb", 0.7347, 0.9262, 0.4293], ["O", 0.3905, 0.657, 0.5894], ["O", 0.9817, 0.8461, 0.8916], ["O", 0.3752, 0.2636, 0.2593], ["Tb", 0.9179, 0.3446, 0.8008], ["Tb", 0.9191, 0.2001, 0.3361], ["Tb", 0.4741, 0.189, 0.5149], ["Tb", 0.9696, 0.8818, 0.7063], ["Tb", 0.6171, 0.1588, 0.3871], ["O", 0.906, 0.6539, 0.7272], ["Tb", 0.9443, 0.6739, 0.822], ["Tb", 0.3662, 0.8262, 0.4109], ["O", 0.7316, 0.6196, 0.8631], ["O", 0.7532, 0.4025, 0.8233], ["O", 0.1288, 0.9957, 0.3094], ["Tb", 0.5397, 0.1852, 0.2591], ["Tb", 0.2984, 0.1791, 0.3527], ["O", 0.675, 0.7563, 0.2481], ["O", 0.269, 0.4309, 0.5061], ["O", 0.8254, 0.3292, 0.7103], ["Tb", 0.5777, 0.9029, 0.2844], ["H", 0.3071, 0.2507, 0.2308], ["H", 0.0581, 0.3864, 0.2314], ["H", 0.6644, 0.7513, 0.2074], ["H", 0.3897, 0.5916, 0.2129], ["H", 0.9791, 0.822, 0.9308], ["H", 0.7751, 0.6948, 0.8909], ["H", 0.9237, 0.2743, 0.9087], ["H", 0.7294, 0.436, 0.8573]]}, "definitions": "The barrier for holes is the channel's valence edge less the insulator's, and that for electrons is the insulator's conduction edge less the channel's. By our own rule, the glass's valence edge passes over one filled level for every 20 anions, which in oxides usually puts it 0.2 to 0.7 eV under the highest, and with nitrogen can put it further. Its conduction edge passes over up to as many empty levels that are spread over fewer than ten atoms.", "run_times": ["r²SCAN and HSE06 on the channel in our DFT code, 2 runs (3 to 12 atoms): 22 to 28 s each on 16 vCPUs (AMD EPYC, Intel Xeon).", "melt, quench and vibrations of the glass with PET-MAD, 6 runs (95 atoms): 2,027 to 2,539 s each on 4 vCPUs (AMD EPYC).", "r²SCAN relaxation of the glass in our DFT code, 6 runs (95 atoms): 109 to 561 s each on 16 vCPUs (AMD EPYC, Intel Xeon).", "levels of the glass in our DFT code, once with HSE06 and twice with dielectric-dependent PBE0, 6 runs (95 atoms): 208 to 405 s each on 16 vCPUs (AMD EPYC).", "melt and quench of the film with PET-MAD, 16 runs (117 atoms): 1,512 to 6,710 s each on 4 vCPUs (AMD EPYC).", "relaxation of the sheet on the film with PET-MAD and D3, 16 runs (153 atoms): 226 to 657 s each on 4 vCPUs (AMD EPYC, Intel Xeon).", "r²SCAN+rVV10 relaxation of the stack in our DFT code, 16 runs (153 atoms): 69 to 399 s each on 16 vCPUs (AMD EPYC, Intel Xeon)."]}